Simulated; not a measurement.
{"formula": "Ti4C2P", "space_group": "Cmcm", "property": "orbital make-up of the electronic states", "method": {"name": "r²SCAN, with Löwdin's projections of the states", "program": "our DFT code", "known_error": "In our tests on 61 crystals, our DFT code and VASP agreed within 0.05 eV on a centre and 1 point on a share nine times in ten, but another choice of orbitals often changes a share by 10 to 60% of itself, and typically moves a centre by 0.1 eV, or by 0.3 for an early metal's d and 0.7 for a metal's p."}, "notes": ["Our DFT code projects the states on free atoms' orbitals, made orthogonal by Löwdin's method, and our own script averages over energy, so counts and shares are approximate.", "A shell's centre is the mean energy of the middle 80% of its filled states, over all its element's atoms, and its marks are the means around their 10% and 90% points. Its count includes its share of the bonds, so a formally empty shell has one too.", "Energies are from the Fermi level, and states are counted down to −17 eV. A shell may have gaps between its marks, so its centre is a mean and needn't be a level. Weight in a distant band can pull a mark far out, and the centre too.", "Densities of states are of both spins, and are converged to about 5%, except beside narrow peaks and in dips. Those at the Fermi level are averaged over about 0.1 eV, so beside a steep edge they take in its tail.", "The rest of the states lies in shells that aren't named, such as most elements' outer s, or in no orbital, as between the atoms. Most metals' empty p shells aren't projected on, so their neighbours' counts and shares take in part of that weight."], "values": {"filled_shells": {"Ti 3d": {"electrons_per_atom": 2.9, "centre_eV": -2.55, "lower_mark_eV": null, "upper_mark_eV": -0.5}, "C 2p": {"electrons_per_atom": 3.4, "centre_eV": -3.41, "lower_mark_eV": -5.1, "upper_mark_eV": -2.3}, "P 3p": {"electrons_per_atom": 3.9, "centre_eV": -4.23, "lower_mark_eV": -5.8, "upper_mark_eV": -2.4}}, "states_at_the_fermi_level_per_eV_per_atom": 0.36, "mean_states_per_eV_per_atom_in_ranges_from_the_fermi_level": {"−1.5 to 0 eV": 0.48, "−0.3 to 0 eV": 0.38, "0 to 0.3 eV": 0.33, "0 to 1.5 eV": 0.56}, "shares_at_the_fermi_level_percent": {"Ti 3d": 90, "C 2p": 4, "P 3p": 1, "the rest": 5}, "states_at_the_fermi_level_per_eV_per_atom_of_its_element": {"Ti 3d": 0.57, "C 2p": 0.046, "P 3p": 0.027}}, "structure": {"cell": {"a": 3.187, "b": 10.205, "c": 10.671}, "sites": [["Ti", "4a", 0, 0, 0], ["Ti", "4c", 0, 0.4299, 0.25], ["Ti", "8f", 0, 0.2647, 0.6089], ["C", "8f", 0, 0.3646, 0.0624], ["P", "4c", 0, 0.1081, 0.25]], "relaxed_in": "r²SCAN", "starting_structure": "a calculated one from the Alexandria database"}, "ground_state": {"method": "r²SCAN", "program": "our DFT code", "energy_above_hull_meV_per_atom": 29, "magnetic_order": "none"}, "notes_on_the_results": {"notes": ["Part of Ti 3d lies far down, among the s bands, which pull its lower mark down to −7.0 eV, so that isn't given as a value.", "Within 1.5 eV of the Fermi level the density of states, per eV and atom and averaged over about 0.1 eV, is highest (0.80) at +1.40 eV. Within 1.5 eV of the Fermi level it is lowest (0.24) at the lower end of that range."]}, "run_times": {"this_property": ["Our DFT code, r²SCAN single point with density of states (14 atoms, 576 k-points, 2,904-point k-mesh for the density of states): 36 s on 16 vCPUs (AMD EPYC)."]}}